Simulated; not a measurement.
{"formula": "Cu4Au3Ga4", "space_group": "P1", "property": "relaxed structure and formation energy", "method": {"name": "r²SCAN", "program": "dft", "known_error": "On alloys and other crystals with few anions or none in our tests, it missed measured formation enthalpies by 0.05 eV per atom and volumes by 1.5% on average. Its competing phases and elements may have used any of our builds. Put on one zero, their energies agreed within 0.13 meV per atom in nine of ten, but about one magnetic run in fifty ended in another state."}, "notes": ["A learned potential took the relaxation's first steps, and DFT finished it. No distortion of lower symmetry was looked for, except any that an order of spins or orbitals brings, so the crystal may be unstable against one.", "The values with spin–orbit coupling rest on a further run, with no atom moved. All the others leave it out.", "The hull is built from a list of measured and predicted phases of these elements, in the same method. Most of those were relaxed by a learned potential and then loosely by DFT, which in a few left the potential's cell as it was.", "In our tests the cohesive energies of 22 transition metals missed by 0.4 eV per atom on average, and a compound carries its elements' errors in proportion.", "The states at the Fermi level are averaged over about 0.1 eV.", "A label such as Cu1 counts that element's sites, in the structure's order.", "The crystal's structure is within 0.1 Å of space group Imm2.", "The formation energy is relative to fcc Cu, fcc Au and α-Ga.", "Our list of phases has no other structure of this formula, so none was compared."], "values": {"formation_energy_eV_per_atom": -0.049, "energy_above_hull_meV_per_atom": 110, "cohesive_energy_eV_per_atom": 3.43, "band_gap_eV": 0.0, "states_at_fermi_level_per_eV_per_atom": 0.27, "unenhanced_sommerfeld_coefficient_mJ_per_K2_per_mol_of_atoms": 0.64, "density_g_per_cm3": 11.32, "volume_Å3_per_atom": 15.0, "magnetic_order": "none", "formation_energy_with_spin_orbit_eV_per_atom": -0.058, "band_gap_with_spin_orbit_eV": 0.0, "states_at_fermi_level_with_spin_orbit_per_eV_per_atom": 0.28, "dimensions_of_bonding": 3, "is_polar": true, "nearest_neighbours_Å": {"Au–Ga": 2.55, "Cu–Ga": 2.56, "Cu–Au": 2.65}, "neighbours": {"Cu1": "6 Ga at 2.57 to 2.89 Å, 4 Au (2 at 2.76 and 2 at 2.77 Å) and 2 Cu at 3.01 Å [anticuboctahedron]", "Cu2": "4 Au (1 at 2.65, 1 at 2.66 and 2 at 2.70 Å), 4 Cu (1 at 2.68, 1 at 2.69 and 2 at 3.01 Å) and 4 Ga (1 at 2.69, 1 at 2.70 and 2 at 2.71 Å) [anticuboctahedron]", "Cu3": "6 Ga at 2.56 to 2.78 Å, 4 Au (1 at 2.77, 2 at 2.78 and 1 at 2.79 Å) and 2 Cu at 3.01 Å [anticuboctahedron]", "Cu4": "2 Ga at 2.62 and 2.63 Å, 4 Cu (1 at 2.68, 1 at 2.69 and 2 at 3.01 Å) and 5 Au (1 at 2.69, 3 at 2.70 and 1 at 2.90 Å)", "Au1": "4 Ga at 2.63 to 2.71 Å, 6 Cu at 2.65 to 2.70 Å and 2 Au at 3.01 Å [anticuboctahedron]", "Au2": "4 Ga (2 at 2.65, 1 at 2.76 and 1 at 2.77 Å), 6 Cu (2 at 2.70, 2 at 2.76 and 2 at 2.77 Å) and 2 Au at 3.01 Å [anticuboctahedron]", "Au3": "4 Ga (2 at 2.55, 1 at 2.78 and 1 at 2.80 Å), 5 Cu at 2.77 to 2.90 Å and 2 Au at 3.01 Å", "Ga1 and Ga4": "4 Cu at 2.56 to 2.67 Å, 6 Ga at 2.72 to 3.01 Å and 2 Au at 2.76 to 2.80 Å [anticuboctahedron]", "Ga2": "4 Au (2 at 2.65, 1 at 2.70 and 1 at 2.71 Å), 6 Cu at 2.69 to 2.89 Å and 2 Ga at 3.01 Å [anticuboctahedron]", "Ga3": "4 Au (2 at 2.55, 1 at 2.63 and 1 at 2.64 Å), 4 Cu at 2.62 to 2.78 Å and 2 Ga at 3.01 Å"}, "lowest_mixture_of_other_formulas": [{"formula": "AuGa", "space_group": "Pnma", "share_of_atoms": 0.515, "formation_energy_eV_per_atom": -0.219, "structure_is_from": "the Materials Project"}, {"formula": "Cu3Ga", "space_group": "P6_3/mmc", "share_of_atoms": 0.424, "formation_energy_eV_per_atom": -0.105, "structure_is_from": "the Materials Project"}, {"formula": "Cu3Au", "space_group": "Pm-3m", "share_of_atoms": 0.061, "formation_energy_eV_per_atom": -0.041, "structure_is_from": "the Materials Project"}], "energy_above_that_mixture_meV_per_atom": 110}, "structure": {"cell": {"a": 3.007, "b": 4.283, "c": 13.071, "alpha": 99.57, "beta": 96.4, "gamma": 89.95}, "sites": [["Cu", "1a", 0, 0, 0], ["Cu", "1a", 0.1227, 0.6214, 0.245], ["Cu", "1a", 0.3561, 0.3588, 0.7185], ["Cu", "1a", 0.7079, 0.7087, 0.4187], ["Au", "1a", 0.1829, 0.1831, 0.3677], ["Au", "1a", 0.537, 0.5354, 0.0701], ["Au", "1a", 0.8176, 0.822, 0.6452], ["Ga", "1a", 0.4124, 0.9139, 0.8286], ["Ga", "1a", 0.5966, 0.0966, 0.1923], ["Ga", "1a", 0.7659, 0.2671, 0.5367], ["Ga", "1a", 0.9438, 0.4443, 0.8889]], "relaxed_in": "r²SCAN", "before_relaxation": {"source": "a calculated one from the Alexandria database", "space_group": "P1", "cell": {"a": 3.075, "b": 4.336, "c": 13.159, "alpha": 99.07, "beta": 96.33, "gamma": 90.04}, "sites": [["Cu", "1a", 0, 0, 0], ["Cu", "1a", 0.1156, 0.6223, 0.2418], ["Cu", "1a", 0.3381, 0.3569, 0.7144], ["Cu", "1a", 0.7006, 0.7076, 0.4152], ["Au", "1a", 0.1769, 0.1826, 0.3646], ["Au", "1a", 0.5346, 0.5325, 0.0669], ["Au", "1a", 0.7983, 0.8213, 0.6425], ["Ga", "1a", 0.4014, 0.9137, 0.8265], ["Ga", "1a", 0.5924, 0.0937, 0.1898], ["Ga", "1a", 0.7568, 0.2687, 0.5338], ["Ga", "1a", 0.9348, 0.4425, 0.8858]]}}, "notes_on_the_results": {"notes": ["No lower state came from starting with parallel spins."]}, "run_times": {"relaxation_and_ground_state": ["The learned potential PET-MAD, first guess at the structure, which DFT may not use (11 atoms): 12 s on 4 vCPUs (Intel Xeon).", "r²SCAN single point (11 atoms, 64 k-points, spin-polarised): 43 s on 4 vCPUs (Intel Xeon).", "r²SCAN single point, 3 runs (11 atoms, 240 k-points, light settings): from 18 s to 40 s (spin-polarised) on 16 vCPUs (Intel Xeon), summing to 89 s.", "r²SCAN relaxation, 2 runs (11 atoms): 72 s (280 k-points, 7 steps) and 88 s (594 k-points, 5 steps) on 16 vCPUs (Intel Xeon).", "r²SCAN single point with band energies (11 atoms, 330 k-points, bands at 706 k-points): 94 s on 16 vCPUs (Intel Xeon).", "r²SCAN single point with density of states (11 atoms, 128 k-points, 1,024-point k-mesh for the density of states): 50 s on 16 vCPUs (Intel Xeon).", "r²SCAN+SOC single point with density of states (11 atoms, 128 k-points, 1,024-point k-mesh for the density of states): 4.4 min on 16 vCPUs (Intel Xeon).", "Together these used 3.0 vCPU-hours."]}}